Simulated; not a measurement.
{"case": "K as an interstitial at the interface of SiO₂ on Si(001), graded model", "method": "The results below are calculated by density functional theory, and not measured. Each follows the name of its functional. The learned potential PET-MAD relaxed 231 starting structures. From its lowest, the roomiest holes and displacements of the best, r²SCAN in our DFT code (PAW, 500 eV, Gaussian smearing of 0.1 eV) relaxed 34 to 0.02 eV/Å on a shifted 3×3 k-mesh, and gave the listed sites' values on 6×6. The slab has a dipole correction. Its two ends are held, at the distance that PET-MAD's relaxation or else the clean cell gave, unless r²SCAN's stress across it was over 0.3 GPa and so reset that. HSE06, also in our DFT code, ran on the whole cell at r²SCAN's structures. Its value is its difference from r²SCAN on 3×3, added to r²SCAN's. Taking that on 2×2 instead moves the energies and shifts that are given by up to 0.03 eV. For the lower density, only each region's lowest site, and any undistorted rival of a distorted one, were relaxed again by r²SCAN in a wider cell, with spin where they had it and values on 2×2. The meshes leave a change of under about 0.03 eV between the densities unresolved. A site has spin only where a moment is given. Nothing has spin–orbit coupling.", "check_against_measurements": "This method failed its check against measurements: at Si/SiO₂, r²SCAN missed six segregation energies from silicon's interior by 0.46 eV (root mean square), binding all five donors and acceptors 0.4 to 0.5 eV too weakly, and HSE06 did no better. Four energies that involve the oxide's interior put the dopant 2.5 to 4.6 eV too high there, and five potential steps missed measured changes in the band offset, mostly at unknown densities of dopant, by 1.06 eV, against 0.64 eV for guessing no change. No measurement tested the offsets themselves, which site is lowest, or any interface but SiO₂ on Si and on SiC.", "numerical_checks": "In 13 cases at insulators, r²SCAN single points in VASP came within 0.06 eV of our DFT code's for one segregation energy each and any shift, and a finer k-mesh moved those by up to 0.03 eV. A longer search found one lower site for that energy, of N by 0.18 eV, and a form of Se in Si that only a dense sheet can take.", "limits": "This is one ordered interface at 0 K, with one dopant atom in each cell. It has no steps, dislocations, vacancies, clusters or second phases, which can dominate a real sample, and nothing tests whether so much of the dopant would dissolve.", "interface": "Calculated figures here are r²SCAN's, unless another method is named. The slab has 30 Å of Si(001), at r²SCAN's lattice constant (a = 5.444 Å), under 15 Å of SiO₂. The oxide is one small network of SiO₄ tetrahedra, of about 2.1 g/cm³ on average, which stands in for the glass but repeats with the cell. The middle of its widest cage is about 3.1 Å from the nearest atom. No bond dangles, and hydrogen closes both outer faces. The cell has four Si atoms that bond both to O and to the semiconductor, with which they are counted. They lie over 2.4 Å of height, and of them one has one O neighbour, two have two O neighbours and one has three O neighbours. One O atom bridges two of them. It is from 256 networks that were annealed by switching bonds under a model of springs. Of the denser ones with this bonding, the learned potential PET-MAD picked and annealed four of low energy, and r²SCAN's energies chose among those. A real interface has many local structures, and this is only one. It was relaxed in r²SCAN with its top free, and its outer atoms at both ends are held from then on. Two dozen coolings of 3 ps with PET-MAD, which began at 700 to 1900 K, all returned to it.", "definitions": "The segregation energy is that of the cell with K on the lowest site found at the interface, less that with it on the lowest found in one side's interior, both as an interstitial. It is negative where the dopant prefers the interface, which reaches from about 3.1 Å under the boundary to 3.5 Å over it. The boundary is the height at which Si, below, meets SiO₂. The energies in sites count from that lowest site at the interface. Every cell is neutral and has one dopant, so in an interior too the dopants form a sheet. Its carriers can pass to the other side, 1 to 2 nm away, so that reference isn't a bulk crystal's at a set Fermi level. The shift, or potential step, is the rise that the dopant gives to the bands of SiO₂ against those of Si, from the electrostatic potential at each side's deep atoms. K was also tried in place of O or Si, with DFT only where the potential put that near the lowest. Sites that replace different atoms are compared at the chemical potentials that the crystals Si and SiO₂ set, which is the oxygen-poor limit, with silica or germania in the quartz form.", "warnings": ["Some of these results are doubtful; see the notes after them."], "dopant_density_in_1e14_per_cm2": 1.69, "segregation_energy_eV": {"from the interior of Si": {"r2SCAN": -5.68, "HSE06": -5.51}, "from the interior of SiO₂": {"r2SCAN": null, "HSE06": null}}, "potential_step_eV": {"r2SCAN": -2.57, "HSE06": -2.65}, "lowest_site_at_the_interface": {"relaxed_in": "r2SCAN", "place": "the interface", "sort": "as an interstitial", "height_over_the_boundary_A": 2.0, "neighbours": "6 O at 2.61 to 3.10 Å"}, "partition_energy_eV": {"inside SiO₂ less inside Si": {"r2SCAN": null, "HSE06": null}}, "at_a_lower_density_in_r2SCAN": {"dopant_density_in_1e14_per_cm2": 0.42, "segregation_energy_eV": {"from the interior of Si": -6.24, "from the interior of SiO₂": null}, "potential_step_eV": -1.05, "neighbours_at_the_interface": "6 O at 2.77 to 3.27 Å"}, "sites": [{"relaxed_in": "r2SCAN", "place": "the interior of Si", "sort": "as an interstitial", "height_over_the_boundary_A": -13.4, "neighbours": "10 Si at 2.59 to 2.88 Å", "counts_as_the_interface": false, "energy_eV": {"r2SCAN": 5.68, "HSE06": 5.51}}, {"relaxed_in": "r2SCAN", "place": "the interface", "sort": "as an interstitial", "height_over_the_boundary_A": 2.0, "neighbours": "6 O at 2.61 to 3.10 Å", "counts_as_the_interface": true, "energy_eV": {"r2SCAN": 0.0, "HSE06": 0.0}, "potential_step_eV": {"r2SCAN": -2.57, "HSE06": -2.65}}, {"relaxed_in": "r2SCAN", "place": "the interior of SiO₂", "sort": "as an interstitial", "height_over_the_boundary_A": 10.4, "neighbours": "7 O at 2.86 to 3.42 Å", "counts_as_the_interface": false, "energy_eV": {"r2SCAN": 1.07}, "raises_the_upper_ends_levels_against_the_lowers_by_eV": {"r2SCAN": -3.07}}], "change_in_an_electrons_potential_energy": {"about": "In r²SCAN, with the dopant on that lowest site: the median over the other atoms in slices of 4 Å, against the deep atoms of Si.", "height_over_the_boundary_A": [-29, -26, -22, -17, -13, -10, -7, -2, 2, 6, 10, 14], "eV": [0.01, 0.01, 0.0, -0.02, -0.06, -0.13, -0.25, -0.61, -2.0, -2.54, -2.57, -2.57]}, "why_null": ["For r²SCAN's segregation energy from SiO₂, HSE06's segregation energy from SiO₂, r²SCAN's partition energy, HSE06's partition energy and the lower density's energy from SiO₂: inside SiO₂ the dopant trades charge with Si, so that its energy there is largely that of charging the slab, and depends on its depth."], "structures": {"about": "Cartesian positions in Å, both relaxed in r²SCAN. The doped one has the lowest site at the interface, and began with the dopant in a hole of the clean one. Atoms count from 1.", "cell": [[7.6995, 0.0, 0.0], [0.0, 7.6995, 0.0], [0.0, 0.0, 59.8779]], "boundary_z": 37.13, "held_atoms": [81, 82, 83, 84, 85, 86, 87, 88, 89, 90, 91, 92, 93, 94, 95, 96, 101, 103, 118, 119, 120, 121, 125, 127, 134, 141, 150, 156, 159], "clean": ["Si 2.568 6.388 47.371", "Si 4.030 1.431 51.737", "Si 6.597 5.967 43.542", "Si 6.561 5.600 51.780", "Si 5.787 2.005 34.659", "Si 5.857 5.680 34.618", "Si 1.823 2.038 34.635", "Si 1.973 5.717 34.680", "Si 5.777 3.834 33.173", "Si 5.808 0.004 33.382", "Si 1.896 0.014 33.392", "Si 1.933 3.883 33.189", "Si 3.851 3.862 31.847", "Si 3.850 0.024 32.026", "Si 0.005 7.698 31.972", "Si 0.009 3.863 31.849", "Si 3.856 1.898 30.569", "Si 3.845 5.834 30.579", "Si 0.018 1.902 30.561", "Si 7.693 5.812 30.549", "Si 5.783 1.913 29.209", "Si 5.764 5.813 29.202", "Si 1.937 1.907 29.198", "Si 1.928 5.809 29.204", "Si 5.772 3.861 27.868", "Si 5.777 0.014 27.820", "Si 1.929 0.007 27.816", "Si 1.933 3.859 27.865", "Si 3.853 3.858 26.494", "Si 3.854 0.010 26.463", "Si 0.002 0.010 26.465", "Si 0.002 3.861 26.503", "Si 3.851 1.941 25.117", "Si 3.854 5.776 25.119", "Si 0.001 1.944 25.123", "Si 0.002 5.775 25.122", "Si 5.777 1.939 23.759", "Si 5.778 5.777 23.758", "Si 1.925 1.939 23.759", "Si 1.927 5.778 23.760", "Si 5.777 3.857 22.392", "Si 5.778 0.008 22.403", "Si 1.926 0.008 22.404", "Si 1.927 3.858 22.393", "Si 3.852 3.857 21.034", "Si 3.852 0.007 21.042", "Si 0.002 0.007 21.040", "Si 0.002 3.857 21.033", "Si 3.852 1.929 19.677", "Si 3.851 5.783 19.677", "Si 0.002 1.930 19.676", "Si 0.002 5.783 19.676", "Si 5.776 1.929 18.315", "Si 5.776 5.781 18.315", "Si 1.927 1.929 18.315", "Si 1.927 5.781 18.315", "Si 5.776 3.855 16.956", "Si 5.776 0.005 16.953", "Si 1.927 0.005 16.953", "Si 1.927 3.855 16.956", "Si 3.851 3.854 15.594", "Si 3.851 0.004 15.593", "Si 0.001 0.004 15.593", "Si 0.001 3.854 15.595", "Si 3.851 1.929 14.233", "Si 3.851 5.778 14.233", "Si 0.001 1.929 14.233", "Si 0.001 5.778 14.233", "Si 5.776 1.928 12.872", "Si 5.776 5.777 12.872", "Si 1.926 1.928 12.872", "Si 1.926 5.777 12.872", "Si 5.775 3.852 11.512", "Si 5.775 0.002 11.512", "Si 1.926 0.002 11.512", "Si 1.926 3.852 11.512", "Si 3.850 3.850 10.153", "Si 3.850 0.000 10.153", "Si 0.001 0.000 10.153", "Si 0.001 3.850 10.153", "Si 3.850 1.925 8.796", "Si 3.850 5.775 8.796", "Si 0.000 1.925 8.796", "Si 0.000 5.775 8.796", "Si 5.775 1.925 7.435", "Si 5.775 5.775 7.435", "Si 1.925 1.925 7.435", "Si 1.925 5.775 7.435", "H 5.775 0.771 6.500", "H 5.775 3.079 6.500", "H 5.775 6.929 6.500", "H 5.775 4.621 6.500", "H 1.925 3.079 6.500", "H 1.925 0.771 6.500", "H 1.925 4.621 6.500", "H 1.925 6.929 6.500", "Si 0.177 2.586 46.601", "Si 3.782 2.265 35.870", "Si 1.968 2.787 40.351", "Si 0.054 5.089 35.896", "Si 3.562 6.149 51.914", "Si 5.222 1.011 42.719", "Si 6.892 2.528 52.227", "Si 1.234 5.495 49.870", "Si 0.532 6.769 38.531", "Si 7.414 2.028 38.225", "Si 2.135 0.528 42.471", "Si 7.648 2.681 35.967", "Si 1.035 5.633 41.309", "Si 4.875 1.760 39.806", "Si 5.565 3.366 44.715", "Si 3.322 1.233 48.821", "Si 3.211 3.492 46.707", "Si 3.588 7.570 38.010", "Si 0.654 2.492 49.526", "Si 0.760 7.583 45.197", "Si 3.961 5.340 35.943", "H 6.819 6.610 52.815", "H 3.142 5.327 53.054", "H 0.042 1.942 53.266", "H 2.922 2.355 52.011", "O 1.807 4.256 40.994", "O 3.630 0.902 42.907", "O 3.693 2.490 47.881", "O 3.697 7.689 52.402", "O 5.963 2.483 38.836", "O 7.405 2.079 50.753", "O 7.341 6.458 44.896", "O 5.580 4.763 43.894", "O 7.361 0.404 38.304", "O 3.516 2.643 39.888", "O 1.212 0.543 43.791", "O 2.082 7.198 38.421", "O 7.496 5.895 50.487", "O 1.323 6.080 48.367", "O 2.015 6.887 45.939", "O 6.767 3.418 45.792", "O 3.627 1.186 37.077", "O 0.258 6.149 39.990", "O 1.409 3.886 49.855", "O 2.456 6.091 50.737", "O 4.260 1.256 50.134", "O 0.161 1.038 46.144", "O 1.773 1.347 49.299", "O 3.419 5.029 47.173", "O 0.106 5.670 37.434", "O 1.650 3.222 46.357", "O 7.663 5.383 42.481", "O 4.461 0.262 39.309", "O 5.377 2.005 52.412", "O 2.099 6.760 41.785", "O 1.592 1.641 41.432", "O 5.844 7.239 42.902", "O 5.568 1.587 41.251", "O 5.809 2.067 43.785", "O 6.939 4.140 52.375", "O 3.506 7.542 48.014", "O 4.115 3.218 45.406", "O 4.997 5.633 51.344", "O 0.955 2.624 39.094", "O 4.197 6.286 37.255", "O 3.854 3.791 36.489", "O 7.491 2.657 48.172"], "doped": ["Si 2.573 6.372 47.370", "Si 4.030 1.430 51.737", "Si 6.625 5.926 43.540", "Si 6.561 5.600 51.781", "Si 5.730 2.045 34.689", "Si 5.818 5.727 34.600", "Si 1.812 2.090 34.653", "Si 1.892 5.775 34.685", "Si 5.744 3.866 33.188", "Si 5.771 0.059 33.393", "Si 1.866 0.073 33.408", "Si 1.881 3.932 33.205", "Si 3.811 3.883 31.867", "Si 3.816 0.056 32.040", "Si -0.027 7.746 31.980", "Si -0.033 3.897 31.859", "Si 3.821 1.927 30.579", "Si 3.816 5.855 30.596", "Si -0.013 1.938 30.563", "Si 7.662 5.852 30.564", "Si 5.750 1.939 29.221", "Si 5.734 5.835 29.219", "Si 1.907 1.932 29.207", "Si 1.898 5.830 29.222", "Si 5.745 3.885 27.880", "Si 5.748 0.036 27.836", "Si 1.901 0.027 27.832", "Si 1.907 3.884 27.877", "Si 3.828 3.879 26.503", "Si 3.827 0.028 26.476", "Si -0.025 0.026 26.479", "Si -0.023 3.878 26.513", "Si 3.828 1.959 25.130", "Si 3.831 5.795 25.129", "Si -0.021 1.959 25.136", "Si -0.021 5.793 25.133", "Si 5.755 1.952 23.771", "Si 5.757 5.792 23.769", "Si 1.903 1.953 23.771", "Si 1.905 5.793 23.771", "Si 5.758 3.870 22.403", "Si 5.759 0.022 22.412", "Si 1.907 0.022 22.413", "Si 1.907 3.872 22.404", "Si 3.833 3.867 21.043", "Si 3.833 0.018 21.050", "Si -0.016 0.018 21.049", "Si -0.016 3.868 21.043", "Si 3.836 1.940 19.685", "Si 3.836 5.793 19.685", "Si -0.013 1.941 19.684", "Si -0.014 5.793 19.684", "Si 5.762 1.938 18.323", "Si 5.761 5.789 18.323", "Si 1.912 1.938 18.322", "Si 1.912 5.789 18.323", "Si 5.764 3.863 16.962", "Si 5.764 0.013 16.960", "Si 1.914 0.013 16.960", "Si 1.915 3.863 16.962", "Si 3.840 3.859 15.599", "Si 3.840 0.010 15.598", "Si -0.010 0.010 15.598", "Si -0.010 3.859 15.600", "Si 3.842 1.934 14.237", "Si 3.843 5.783 14.237", "Si -0.007 1.934 14.237", "Si -0.007 5.783 14.237", "Si 5.768 1.931 12.876", "Si 5.768 5.780 12.876", "Si 1.918 1.931 12.876", "Si 1.918 5.780 12.876", "Si 5.771 3.855 11.514", "Si 5.771 0.005 11.515", "Si 1.921 0.005 11.515", "Si 1.921 3.855 11.514", "Si 3.846 3.851 10.154", "Si 3.846 0.001 10.154", "Si -0.003 0.001 10.154", "Si -0.003 3.851 10.154", "Si 3.850 1.925 8.796", "Si 3.850 5.775 8.796", "Si 0.000 1.925 8.796", "Si 0.000 5.775 8.796", "Si 5.775 1.925 7.435", "Si 5.775 5.775 7.435", "Si 1.925 1.925 7.435", "Si 1.925 5.775 7.435", "H 5.775 0.771 6.500", "H 5.775 3.079 6.500", "H 5.775 6.929 6.500", "H 5.775 4.621 6.500", "H 1.925 3.079 6.500", "H 1.925 0.771 6.500", "H 1.925 4.621 6.500", "H 1.925 6.929 6.500", "Si 0.191 2.559 46.603", "Si 3.748 2.386 35.877", "Si 1.995 2.820 40.348", "Si -0.014 5.123 35.870", "Si 3.562 6.149 51.914", "Si 5.222 0.959 42.737", "Si 6.892 2.528 52.227", "Si 1.234 5.491 49.872", "Si 0.511 6.809 38.515", "Si 7.434 2.066 38.183", "Si 2.138 0.557 42.486", "Si 7.614 2.746 35.942", "Si 1.051 5.660 41.283", "Si 4.888 1.713 39.804", "Si 5.586 3.322 44.711", "Si 3.328 1.219 48.822", "Si 3.223 3.471 46.701", "Si 3.523 7.677 37.952", "Si 0.662 2.487 49.530", "Si 0.763 7.563 45.200", "Si 3.896 5.427 35.849", "H 6.819 6.610 52.815", "H 3.142 5.327 53.054", "H 0.042 1.942 53.266", "H 2.922 2.355 52.011", "O 1.884 4.318 40.961", "O 3.635 0.861 42.970", "O 3.706 2.473 47.878", "O 3.697 7.689 52.402", "O 5.984 2.515 38.908", "O 7.405 2.079 50.753", "O 7.352 6.427 44.897", "O 5.618 4.705 43.866", "O 7.332 0.449 38.407", "O 3.565 2.669 39.924", "O 1.196 0.534 43.795", "O 2.058 7.245 38.474", "O 7.496 5.895 50.487", "O 1.326 6.067 48.365", "O 2.024 6.871 45.935", "O 6.784 3.390 45.790", "O 3.569 1.374 37.192", "O 0.211 6.144 39.988", "O 1.413 3.882 49.864", "O 2.456 6.091 50.737", "O 4.265 1.248 50.135", "O 0.163 1.007 46.161", "O 1.781 1.342 49.304", "O 3.421 5.010 47.169", "O -0.006 5.713 37.475", "O 1.666 3.188 46.348", "O 7.698 5.364 42.471", "O 4.441 0.233 39.297", "O 5.377 2.005 52.412", "O 2.087 6.813 41.751", "O 1.639 1.721 41.490", "O 5.839 7.178 42.898", "O 5.553 1.520 41.266", "O 5.830 2.009 43.802", "O 6.939 4.140 52.375", "O 3.509 7.526 48.017", "O 4.133 3.201 45.402", "O 4.997 5.633 51.344", "O 0.953 2.653 39.135", "O 4.136 6.401 37.208", "O 3.844 3.912 36.558", "O 7.505 2.650 48.172", "K 5.332 5.078 39.115"]}, "notes_on_the_results": {"warnings": ["The doped cell has a partly filled band. So its step includes the band bending in Si by any carriers that balance the dopant's charge, and isn't a change in the band offset.", "In r²SCAN the segregation energy from Si changes by −0.56 eV at the lower density, so the main value isn't a lone dopant's."]}, "run_times": ["r²SCAN relaxation in our DFT code, 37 runs (163 to 164 atoms): 84 to 1,022 s each on 16 vCPUs (AMD EPYC, Intel Xeon).", "search of the dopant's sites with the learned potential PET-MAD (163 atoms): 777 s on 16 vCPUs (Intel Xeon).", "r²SCAN single point in our DFT code, 13 runs (2 to 164 atoms): 4 to 329 s each on 16 vCPUs (AMD EPYC).", "HSE06 single point in our DFT code, 3 runs (163 to 164 atoms): 118 to 173 s each on 32 vCPUs (AMD EPYC).", "HSE06 single point in our DFT code, 3 runs (163 to 164 atoms): 116 to 142 s each on 16 vCPUs (AMD EPYC).", "r²SCAN relaxation in our DFT code, 3 runs (652 to 653 atoms): 544 to 1,689 s each on 60 vCPUs (Intel Xeon).", "r²SCAN single point in our DFT code, 3 runs (652 to 653 atoms): 261 to 460 s each on 32 vCPUs (AMD EPYC).", "r²SCAN band edges of a bulk crystal in our DFT code, 2 runs (2 atoms): 4 to 5 s each on 16 vCPUs (AMD EPYC).", "HSE06 band edges of a bulk crystal in our DFT code (2 atoms): 6 s on 16 vCPUs (AMD EPYC)."]}